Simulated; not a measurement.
{"formula": "MnAlPa2O8", "space_group": "C2/m", "property": "magnetic ground state among collinear orders", "method": {"name": "r²SCAN", "program": "dft", "known_error": "On insulators without a U in our tests, it told rightly whether a magnet has a net moment or is an antiferromagnet in 124 of 135, missed measured ordered moments by 0.4 μB on average, and gave an order to 9 of 22 that really have none. Its competing phases and elements may have used any of our builds. Put on one zero, their energies agreed within 0.13 meV per atom in nine of ten, but about one magnetic run in fifty ended in another state."}, "notes": ["The moments are spins alone, and a site's is that within a sphere whose radius is about 0.4 of its atom's shortest bond.", "The values with spin–orbit coupling rest on a further run, with no atom moved and the spins started along c. All the others leave it out.", "Few compounds of Pa have been made, so a missing competing phase is likelier than usual."], "caution": "Some of these results are doubtful; see the notes after them.", "structure": {"cell": {"a": 6.732, "b": 6.37, "c": 7.112, "beta": 95.51}, "sites": [["Mn", "2a", 0, 0, 0], ["Al", "2c", 0, 0, 0.5], ["Pa", "4i", 0.4935, 0, 0.2538], ["O", "4g", 0, 0.2937, 0], ["O", "4h", 0, 0.2897, 0.5], ["O", "4i", 0.1726, 0, 0.2371], ["O", "4i", 0.2003, 0, 0.7014]], "relaxed_in": "r²SCAN", "starting_structure": "a calculated one from the Alexandria database"}, "values": {"magnetic_order": "antiferromagnetic", "kind_of_order_is_decided_in_this_method": true, "net_moment_μB_per_formula_unit": 0.0, "site_moments_μB": {"Mn": [3.2, -3.2]}, "with_spin_orbit": {"sizes_of_spin_moments_μB": {"Mn": 3.2}}, "without_it_on_the_same_k_points": {"sizes_of_spin_moments_μB": {"Mn": 3.2}}, "list_of_orders": [{"order": "the ground state's order (spins opposed in all of the Mn–Mn pairs at 4.63 Å and none at 7.11 Å)", "energy_meV_per_magnetic_atom": -3.5}, {"order": "spins opposed in all of the Mn–Mn pairs at 4.63 Å and all at 7.11 Å", "energy_meV_per_magnetic_atom": -3.4}, {"order": "spins opposed in half of the Mn–Mn pairs at 4.63 Å and none at 7.11 Å", "energy_meV_per_magnetic_atom": -2.0}, {"order": "spins opposed in half of the Mn–Mn pairs at 4.63 Å and all at 7.11 Å", "energy_meV_per_magnetic_atom": -2.0}, {"order": "parallel spins", "energy_meV_per_magnetic_atom": 0}]}, "ground_state": {"method": "r²SCAN", "program": "dft", "energy_above_hull_meV_per_atom": 134}, "notes_on_the_results": {"notes": ["By their coarse meshes of k-points, the list's energies can be several meV off.", "Spins are opposed in all of the Mn–Mn pairs at 4.63 Å and in none at 6.37 Å. The spins form alternating (100) layers, 3.4 Å apart.", "This is the lowest state found from six collinear starts. The list's distances and energies, per Mn, are from rougher runs with fewer k-points, on the structure relaxed from parallel spins. With the full k-points, and relaxed only where that promised a gain, this state lies 3.5 meV per Mn below parallel spins. Relaxing this order promised next to no gain, so its structure is the one to which the parallel start relaxed. The list leaves out further states, from 0.0 up.", "Without a U, the gap in r²SCAN of a compound with moments on an open d shell can be several times too narrow."]}}